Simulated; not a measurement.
{"formula": "FeSn2", "space_group": "I4/mcm", "property": "magnetocrystalline anisotropy and orbital moments", "method": {"name": "r²SCAN with spin–orbit coupling, in the projected form, by second variation, summed by tetrahedra", "program": "dft", "known_error": "On 20 ferromagnetic metals in our tests, given their measured structures and orders, it had the measured easy direction for 16 and the anisotropy constant within a factor of two for 10, but another order can reverse its sign. r²SCAN has no unique form for spins that can tilt. On 60 random magnets with small cells, in the DFT code but with smearing, older PAW data and coarser k-meshes, the spin–orbit part in its multicollinear form, which we trust less, differed from the projected form's by a median of 21%, and had the other sign for 6. In the projected form, second variation came within 10% of self-consistent runs for 56 of the 58 of those that had both."}, "notes": ["The anisotropy is for 0 K, and includes the dipolar energy. We haven't tested the orbital moments against measurements.", "The remaining notes are on the crystal's structure and ground state.", "r²SCAN puts the magnetic metals Cr, Fe and Co too low in energy beside many of their compounds, so one that has been made can seem unstable, most of all where that element is among its competing phases. r²SCAN puts grey tin, the reference for Sn, about 0.1 eV per atom too far below white tin, the metal (against the real difference in Mehl et al., arXiv:2010.07168). So a metal's formation energy can be about 0.1 eV too high for each Sn atom, as our fit to measured intermetallics also finds, with a wide scatter. That changes its energy above the hull only where elemental Sn is a competing phase.", "r²SCAN can give a metal moments that are too large, or that the real one lacks, and can choose the wrong order."], "values": {"anisotropy_constant_MJ_per_m3": 0.63, "anisotropy_energy_meV_per_magnetic_atom": 0.22, "easy_axis": "c", "direction_is_clear_of_the_k_point_error": true, "orbital_moments_μB": {"spins along c": {"Fe": 0.085}, "spins along a": {"Fe": 0.085}}}, "structure": {"cell": {"a": 6.589, "c": 5.311}, "sites": [["Fe", "4a", 0, 0, 0.25], ["Sn", "8h", 0.1611, 0.6611, 0]], "relaxed_in": "r²SCAN", "starting_structure": "a measured one from the Crystallography Open Database"}, "ground_state": {"method": "r²SCAN", "program": "dft", "energy_above_hull_meV_per_atom": 124, "magnetic_order": "antiferromagnetic"}, "notes_on_the_results": {"notes": ["In the calculated order, spins are parallel out to 2.66 Å, and opposed in all of the Fe–Fe pairs at 4.66 Å and in none at 5.31 Å. The real crystal's pattern can be another.", "Spin–orbit coupling is added to the collinear state by second variation. In r²SCAN the spin moments within atomic spheres are Fe ±2.50 μB.", "The easy axis is c. Spins at right angles to it, along a, cost 0.225 meV per magnetic atom more, so K = 0.63 MJ/m³, to within about 0.03 from the k-points and how they are summed.", "In meV per magnetic atom, the energy along a less that along c is made of +0.183 from spin–orbit coupling in second variation with smearing, −0.017 from removing the smearing and +0.059 from the dipolar fields between the atoms (without a sample's shape). Half the change in each element's spin–orbit energy is Fe −0.044, Sn +0.210. That splits what two elements cause together equally between them, and would add up to the first part if second order were exact.", "Orbital moments are means over a site's atoms, projected on orthogonalised (Löwdin) atomic orbitals, in second variation, and positive where parallel to the atom's spin.", "The dipolar part is summed over the spin density of the run without spin–orbit coupling. It leaves out each atom's field on itself, taking an atom to be all the points that lie nearest to it. With touching spheres as the atoms, it would be +0.058 meV per magnetic atom, in place of +0.059.", "In its projected form, r²SCAN sees the spin density only along the direction that is being tested, so a tilt of the spins away from that direction has no exchange field.", "The finest k-mesh has 1,792 points. The directions' energies are summed on it by tetrahedra, which have no smearing but converge more slowly with the k-mesh. The density, the spin and orbital moments and the elements' shares have a Gaussian smearing of 0.1 eV. The PAW data and the cutoff, of 561 eV, are the defaults of the DFT code."]}, "run_times": {"this_property": ["r²SCAN single point (12 atoms, 224 k-points, spin-polarised): 40 s on 4 vCPUs (Intel Xeon).", "NumPy and SciPy, dipolar sum over the spin density: 9 s on 4 vCPUs (Intel Xeon).", "r²SCAN single point with force-theorem magnetic anisotropy, continued from the converged state (12 atoms, 224 k-points, 1,792-point k-mesh for the non-self-consistent bands, spin-polarised): 9.1 min on 4 vCPUs (Intel Xeon).", "Together these used 40 vCPU-minutes."]}}